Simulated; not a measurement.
{"formula": "Ba5Ta4O15", "space_group": "P-3m1", "property": "lattice thermal conductivity", "of": {"temperature_K": 600}, "method": {"name": "the phonons' Boltzmann equation with three-phonon, four-phonon and isotope scattering, and wave-like tunnelling between branches, on forces from r²SCAN", "program": "The DFT code, phono3py 4.13 and FourPhonon 1.3, with our own scripts for the force constants", "known_error": "In our test of r²SCAN near 300 K on 7 crystals with such strongly damped phonons, it was typically a factor of 1.4 from the measured value, and mostly too low."}, "notes": ["The conductivity is a mean over directions, for the perfect lattice as it is at 0 K, whether or not that survives to this temperature.", "The force constants were fitted to the forces in 58 randomly displaced supercells, with Born charges found by perturbation theory with r²SCAN.", "The strongest bonds set the cubic forces' share, which says little of a loosely held atom.", "The carriers' medians are weighted by the heat that each mode carries, and that of the free path needn't be the product of the other two. These medians follow whichever modes still carry the heat, so more scattering can raise them.", "Branches are counted from the lowest at each wavevector.", "The phonons' mesh has 243 wavevectors, and a listed mode's share of the heat is that of all its equivalent wavevectors together. The modes nearest Γ also stand for the longer waves that the mesh misses, so their shares, and those of the lowest frequencies, depend on the mesh.", "Tunnelling between branches is in the conductivity, and is left out of the shares of the heat and of the medians. Tunnelling isn't calculated again for any figure in grains, with one isotope or without four-phonon scattering.", "The grains' walls are taken to scatter every phonon.", "Wavevectors q are in the reciprocal axes of the conventional cell.", "The values leave out spin–orbit coupling.", "The remaining notes are on the crystal's structure and ground state.", "In a wide-gap oxide of Ti, V, Nb, Ta, Mo or W, the gap in r²SCAN is typically 0 to 15% below the measured edge of absorption, by our tests.", "With spin–orbit coupling a gap in r²SCAN is usually too narrow, so it needn't be nearer the real one than the gap without."], "caution": "Some of these results are doubtful; see the notes after them.", "structure": {"cell": {"a": 5.8, "c": 11.849}, "sites": [["Ba", "1a", 0, 0, 0], ["Ba", "2d", "1/3", "2/3", 0.2114], ["Ba", "2d", "1/3", "2/3", 0.5679], ["Ta", "2c", 0, 0, 0.3137], ["Ta", "2d", "1/3", "2/3", 0.8962], ["O", "3e", 0.5, 0, 0], ["O", "6i", 0.1633, 0.8367, 0.3859], ["O", "6i", 0.1689, 0.8311, 0.8093]], "relaxed_in": "r²SCAN", "starting_structure": "a measured one from the Crystallography Open Database"}, "values": {"conductivity_W_per_m_K": 2.0, "conductivity_by_axis_W_per_m_K": {"a": 2.3, "b": 2.3, "c": 1.5}, "isotopically_pure_conductivity_W_per_m_K": 2.0, "conductivity_in_100_nm_grains_W_per_m_K": 1.8, "lattice_thermal_diffusivity_mm2_per_s": 0.75, "isochoric_heat_capacity_MJ_per_m3_K": 2.7, "heat_carriers": {"median_free_path_nm": 5.9, "median_speed_km_per_s": 2.4, "median_lifetime_ps": 2.8, "percent_of_heat_capacity_that_carries_half_the_heat": 1.1}, "frequency_below_which_heat_is_carried_cm-1": {"50%": 59, "90%": 328}, "percent_of_heat_by_frequency_cm-1": {"0 to 50": 44, "50 to 100": 21, "100 to 150": 10, "150 to 200": 4, "200 to 250": 3, "250 to 300": 4, "300 to 350": 6, "350 to 400": 4, "over 400": 4}, "percent_of_heat_by_branch": {"1": 15, "2": 19, "3": 15, "4": 6, "5": 4, "6": 2, "7 to 72": 37}, "modes_that_carry_the_most_heat": [{"branch": 3, "at": "q = (1/9, 0, 0)", "equivalent_wavevectors": 6, "frequency_cm-1": 41, "speed_km_per_s": 5.3, "lifetime_ps": 10, "percent_of_heat": 9.8}, {"branch": 2, "at": "q = (1/9, 0, 0)", "equivalent_wavevectors": 6, "frequency_cm-1": 23, "speed_km_per_s": 3.0, "lifetime_ps": 15, "percent_of_heat": 4.5}, {"branch": 1, "at": "q = (1/9, 0, 0)", "equivalent_wavevectors": 6, "frequency_cm-1": 21, "speed_km_per_s": 3.0, "lifetime_ps": 12, "percent_of_heat": 3.8}, {"branch": 2, "at": "q = (1/9, 0, 1/3)", "equivalent_wavevectors": 6, "frequency_cm-1": 34, "speed_km_per_s": 2.5, "lifetime_ps": 15, "percent_of_heat": 3.6}, {"branch": 1, "at": "q = (0, 1/9, 1/3)", "equivalent_wavevectors": 6, "frequency_cm-1": 33, "speed_km_per_s": 2.4, "lifetime_ps": 13, "percent_of_heat": 2.9}, {"branch": 3, "at": "q = (0, 0, 1/3)", "equivalent_wavevectors": 2, "frequency_cm-1": 44, "speed_km_per_s": 4.1, "lifetime_ps": 8.5, "percent_of_heat": 2.5}, {"branch": 2, "at": "q = (0, 1/9, 1/3)", "equivalent_wavevectors": 6, "frequency_cm-1": 37, "speed_km_per_s": 2.9, "lifetime_ps": 7.2, "percent_of_heat": 2.2}, {"branch": 1, "at": "q = (1/9, 1/9, 1/3)", "equivalent_wavevectors": 12, "frequency_cm-1": 43, "speed_km_per_s": 2.4, "lifetime_ps": 6.5, "percent_of_heat": 2.1}], "heat_capacity_weighted_anharmonic_linewidth_percent_of_frequency": 4.4, "cubic_forces_at_classical_thermal_displacements_percent_of_harmonic": 21, "four_phonon_percent_of_heat_carrying_phonons_scattering": 14, "tunnelling_percent_of_conductivity": 32}, "ground_state": {"method": "r²SCAN", "program": "dft", "energy_above_hull_meV_per_atom": 0, "magnetic_order": "none"}, "notes_on_the_results": {"notes": ["The conductivity would be 12% higher without four-phonon scattering, and unchanged in the relaxation-time approximation.", "Our own correction for the longest sound waves, which phono3py's mesh samples poorly, gives 10% of the conductivity.", "At 600 K its phonons are strongly damped. Heat then also shifts their frequencies, which is left out, and can change the value by a third or more.", "A separate calculation of its harmonic spectrum, by frozen waves, found no imaginary mode at its own wavevectors."]}, "run_times": {"this_property": ["Drawing of randomly displaced supercells: 1 s on 4 vCPUs (AMD EPYC).", "r²SCAN single point, 58 runs: from 11 s (72 atoms, 4 k-points) to 91 s (120 atoms, 6 k-points) on 16 vCPUs, summing to 32 min.", "r²SCAN single point, 4 runs (72 atoms, 3 k-points): 20 to 40 s each on 4 vCPUs, summing to 1.8 min.", "r²SCAN DFPT permittivity and Born charges with their ground state (24 atoms, 36 k-points, 48-point k-mesh for the field's response in a reduced basis): 3.2 min on 16 vCPUs (Intel Xeon).", "phono3py and FourPhonon, phonon Boltzmann transport with three-phonon scattering and randomly sampled four-phonon processes, after a fit of force constants to given forces (24 atoms, 243 three-phonon q-points): 3.0 min on 16 vCPUs (AMD EPYC).", "Together these used 10 vCPU-hours."]}}